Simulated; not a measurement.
{"formula": "Ca3Au3In", "space_group": "C2/m", "property": "electric field gradients and quadrupole couplings", "method": {"name": "r²SCAN", "program": "dft", "known_error": "These runs use's own PAW data, which differ from the ground state's."}, "notes": ["The gradients are for atoms at rest. Vzz is the tensor's principal value of largest size. A coupling is the size of eQVzz/h, for the isotope's tabulated quadrupole moment Q (Stone, IAEA, INDC(NDS)-0833, 2021). A site's number counts its element's sites in the structure's order.", "Spin–orbit coupling is left out, which can move the gradients at and beside Au and In. In our tests it moved some heavy elements' by next to nothing, and Bi's in Bi₂Se₃ by over half."], "caution": "Some of these results are doubtful; see the notes after them.", "values": {"sites": {"Ca1": {"Vzz_1e21_V_per_m2": 2.04, "asymmetry": 0.53, "isotope": "43Ca", "quadrupole_coupling_size_MHz": 2.01, "highest_NQR_line_MHz": 0.419}, "Ca2": {"Vzz_1e21_V_per_m2": 1.04, "asymmetry": 0.78, "isotope": "43Ca", "quadrupole_coupling_size_MHz": 1.02, "highest_NQR_line_MHz": 0.205}, "Ca3": {"Vzz_1e21_V_per_m2": -1.08, "asymmetry": 0.32, "isotope": "43Ca", "quadrupole_coupling_size_MHz": 1.07, "highest_NQR_line_MHz": 0.226}, "Au1": {"Vzz_1e21_V_per_m2": -14.1, "asymmetry": 0.75, "Vzz_axis": "towards a neighbouring Au", "isotope": "197Au", "quadrupole_coupling_size_MHz": 187, "highest_NQR_line_MHz": 102}, "Au2": {"Vzz_1e21_V_per_m2": 15.3, "asymmetry": 0.45, "Vzz_axis": "along b", "isotope": "197Au", "quadrupole_coupling_size_MHz": 203, "highest_NQR_line_MHz": 105}, "Au3": {"Vzz_1e21_V_per_m2": -15.8, "asymmetry": 0.99, "isotope": "197Au", "quadrupole_coupling_size_MHz": 209, "highest_NQR_line_MHz": 120}, "In": {"Vzz_1e21_V_per_m2": -8.95, "asymmetry": 0.97, "isotope": "115In", "quadrupole_coupling_size_MHz": 167, "highest_NQR_line_MHz": 25.6}}}, "structure": {"cell": {"a": 11.716, "b": 4.294, "c": 14.914, "beta": 109.63}, "sites": [["Ca", "4i", 0.0112, 0, 0.3779], ["Ca", "4i", 0.1109, 0, 0.924], ["Ca", "4i", 0.2366, 0, 0.2236], ["Au", "4i", 0.3755, 0, 0.4537], ["Au", "4i", 0.3865, 0, 0.9243], ["Au", "4i", 0.4864, 0, 0.772], ["In", "4i", 0.2734, 0, 0.6036]], "relaxed_in": "r²SCAN", "starting_structure": "a calculated one from the Alexandria database"}, "ground_state": {"method": "r²SCAN", "program": "dft", "energy_above_hull_meV_per_atom": 66, "magnetic_order": "none"}, "notes_on_the_results": {"notes": ["At Au1, a coarser mesh of k-points changes the gradient by 7%.", "By Löwdin's projections in the DFT code, Au1's d orbitals hold 9.65 electrons, and dxy + dx²−y² − (dxz + dyz)/2 − dz² is 0.00, with z along the axis of Vzz; Au2's d orbitals hold 9.73 electrons, and dxy + dx²−y² − (dxz + dyz)/2 − dz² is 0.00, with z along the axis of Vzz; Au3's d orbitals hold 9.71 electrons, and dxy + dx²−y² − (dxz + dyz)/2 − dz² is +0.02, with z along the axis of Vzz. These counts move charge from anions to cations, so they compare only between sites with like neighbours, and to about 0.03 electron. A positive imbalance makes Vzz more positive, but uneven p orbitals, which aren't counted, often outweigh it.", "The gradient at Au1, Au2 and Au3 is less sure than the known error says. Those of linear gold(I) were 11 to 38% too small, and those of square-planar gold(III) up to 1.9 mm/s off, most of all where the measured one is near zero.", "At Ca1, Ca2, Ca3 and In, a coarser mesh of k-points may change the gradient by up to a quarter, or by 0.04 × 10²¹ V/m² where it is small.", "Where the asymmetry is near 1, Vzz's sign and axis say little.", "The remaining notes are on the crystal's structure and ground state.", "The crystal lies 66 meV per atom above another structure of this formula, one from the Materials Project in space group Pnma."]}, "run_times": {"this_property": ["r²SCAN single point with electric field gradients (14 atoms, 576 k-points): 87 s on 16 vCPUs (Intel Xeon).", "r²SCAN single point with electric field gradients on a coarser k-mesh as a check (14 atoms, 288 k-points): 68 s on 4 vCPUs (Intel Xeon).", "r²SCAN single point (14 atoms, 288 k-points): 60 s on 16 vCPUs (Intel Xeon).", "Together these used 44 vCPU-minutes."]}}